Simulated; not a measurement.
{"formula": "CaZrCl6", "space_group": "C2/m", "property": "one free layer's structure and bands, and the energy to peel it off the crystal", "method": {"name": "r²SCAN+rVV10, with HSE06 for the gap that is marked so", "program": "dft", "known_error": "In our tests its exfoliation energies lay within the wide scatter of measurements for three crystals and 35% under the one measurement for a fourth, the gaps of 11 monolayers were on average a fifth narrower than tunnelling spectra give on a substrate (which itself narrows them), and the ionisation energies of three dichalcogenides were within 0.15 eV of the usual values on a substrate, so that with the narrow gaps their affinities came out 0.4 to 0.6 eV too large, while wide-gap BN's ionisation energy was 1.5 eV too small. Those tests were all without HSE06."}, "notes": ["Here k is in the reciprocal vectors of the layer's cell.", "The layer's values leave out spin–orbit coupling.", "The shortest contact between the crystal's layers is Cl–Cl.", "The layer was relaxed with about 14 Å of vacuum between its images, keeping its symmetry, and wasn't tested for distortions or unstable vibrations. Its cell is converged to about 0.3% by its stress, with any steps made between relaxations in fixed cells.", "The space group and the ground state are the bulk crystal's, as are the sizes of the errors in the later notes, though their warnings about the method hold for the layer too.", "The remaining notes are on the crystal's structure and ground state.", "The gap of a halide in r²SCAN+rVV10 is typically 25 to 35% too narrow, by our tests."], "caution": "Some of these results are doubtful; see the notes after them.", "values": {"exfoliation_energy_meV_per_Å2": 11.8, "exfoliation_energy_meV_per_atom": 59, "layer_band_gap_eV": 3.81, "layer_gap_is_direct": true, "layer_valence_top_at": "k = (0.5, −0.5)", "layer_conduction_bottom_at": "k = (0.5, −0.5)", "layer_band_gap_hse06_eV": 4.72, "layer_ionisation_energy_eV": 8.18, "layer_electron_affinity_eV": 4.37, "layer_magnetic_order": "none", "layer_thickness_between_outermost_nuclei_Å": 3.48, "layer_strain_when_freed_percent": {"least": -0.7, "greatest": 0.6}, "layer_spacing_in_the_crystal_Å": 5.42, "shortest_contact_between_layers_Å": 3.69}, "structure": {"free_layer": {"layer_group_in_its_standard_setting": "cmmm", "cell": {"a": 6.473, "b": 6.473, "gamma": 106.56}, "columns": ["element", "x", "y", "height_Å"], "atoms": [["Ca", 0.0, 0.0, 0.0], ["Zr", 0.5, 0.5, 0.0], ["Cl", 0.2717, 0.2717, -1.738], ["Cl", 0.7283, 0.7283, -1.738], ["Cl", 0.2626, 0.7375, 0.0], ["Cl", 0.7375, 0.2626, 0.0], ["Cl", 0.2717, 0.2717, 1.738], ["Cl", 0.7283, 0.7283, 1.738]], "relaxed_in": "r²SCAN+rVV10"}, "bulk_crystal": {"cell": {"a": 6.51, "b": 10.834, "c": 6.433, "beta": 106.38}, "sites": [["Ca", "2a", 0, 0, 0], ["Zr", "2d", 0, 0.5, 0.5], ["Cl", "4i", 0.2519, 0, 0.7264], ["Cl", "8j", 0.2204, 0.3399, 0.7363]], "relaxed_in": "r²SCAN+rVV10", "starting_structure": "a calculated one from the Alexandria database"}}, "ground_state": {"method": "r²SCAN+rVV10", "program": "dft", "energy_above_hull_meV_per_atom": 15, "magnetic_order": "none"}, "notes_on_the_results": {"notes": ["Where the edges lie is less sure than the gap, since other valleys may come close.", "In HSE06, by the DFT code, at the same positions and without spin–orbit coupling, the layer's gap is 4.72 eV, direct or nearly so. The crystal's gap in HSE06 is 4.59 eV.", "The remaining notes are on the crystal's structure and ground state.", "Another structure of this formula, one from Alexandria in space group R-3, lies 10 meV per atom below the crystal."]}, "run_times": {"this_property": ["r²SCAN+rVV10 single point, 7 runs (8 atoms): from 12 s to 17 s (both of those: 80 k-points) on 4 vCPUs (Intel Xeon), summing to 1.7 min.", "r²SCAN+rVV10 relaxation in a fixed cell, 5 runs (8 atoms, 16 k-points, cell with vacuum): from 7 s (4 steps) to 12 s (5 steps) on 16 vCPUs (Intel Xeon), summing to 49 s.", "r²SCAN+rVV10 single point with band energies (8 atoms, 16 k-points, bands at 34 k-points, cell with vacuum): 14 s on 16 vCPUs (Intel Xeon).", "r²SCAN+rVV10 single point with band energies (8 atoms, 16 k-points, bands at 9 k-points, cell with vacuum): 29 s on 4 vCPUs (Intel Xeon).", "HSE06 single point with band energies (8 atoms, 12 k-points, bands at 2 k-points, cell with vacuum): 20 s on 32 vCPUs (Intel Xeon).", "HSE06 single point with band energies (8 atoms, 3×3×3 k-mesh, bands at 3 k-points): 10 s on 16 vCPUs (Intel Xeon).", "Together these used 39 vCPU-minutes."]}}